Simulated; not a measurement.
{"formula": "C13H8AuN3S2", "space_group": "C2", "property": "Mössbauer parameters", "of": {"nucleus": "197Au"}, "method": {"name": "r²SCAN+rVV10", "program": "dft", "known_error": "Those of linear gold(I) were 11 to 38% too small, and those of square-planar gold(III) up to 1.9 mm/s off, most of all where the measured one is near zero."}, "notes": ["Spin–orbit coupling is left out, which can move the gradients at and beside Au. In our tests it moved some heavy elements' by next to nothing, and Bi's in Bi₂Se₃ by over half.", "The line was fitted to shifts from −1.47 to +2.45 mm/s, so one outside that range may be further off.", "The remaining notes are on the crystal's structure and ground state.", "In a crystal of molecules, the gap in r²SCAN+rVV10 was typically 35 to 45% narrower than by G₀W₀ in our tests."], "values": {"sites": {"Au": {"isomer_shift_mm_per_s": null, "quadrupole_splitting_mm_per_s": 2.59, "Vzz_1e21_V_per_m2": 22.9, "asymmetry": 0.65, "Vzz_axis": "at 85° to its shortest bond (to C)"}}}, "structure": {"cell": {"a": 25.429, "b": 5.791, "c": 9.162, "beta": 108.36}, "sites": [["Au", "4c", 0.1277, -0.0055, 0.1692], ["C", "4c", 0.0486, 0.1774, 0.6937], ["C", "4c", 0.0625, 0.1666, 0.8521], ["C", "4c", 0.0607, 0.4454, 0.2178], ["C", "4c", 0.0695, 1.0107, 0.6178], ["C", "4c", 0.1031, 0.8366, 0.7011], ["C", "4c", 0.1164, 0.8342, 0.8606], ["C", "4c", 0.1532, 0.6716, 0.9644], ["C", "4c", 0.1697, 0.2357, 0.4935], ["C", "4c", 0.1678, 0.7184, 0.1232], ["C", "4c", 0.1747, 0.4767, 0.9136], ["C", "4c", 0.2044, 0.5742, 0.2278], ["C", "4c", 0.2106, 0.3313, 0.019], ["C", "4c", 0.2258, 0.3802, 0.1756], ["N", "4c", 0.0808, 0.2727, 0.1933], ["N", "4c", 0.0957, 1.0002, 0.9317], ["N", "4c", 0.1681, 0.4153, 0.5493], ["H", "4c", 0.0225, 0.3182, 0.6343], ["H", "4c", 0.0481, 0.2928, 0.9178], ["H", "4c", 0.0601, 1.0153, 0.494], ["H", "4c", 0.12, 0.7063, 0.6434], ["H", "4c", 0.1638, 0.44, 0.7916], ["H", "4c", 0.2163, 0.606, 0.3504], ["H", "4c", 0.2269, 0.1797, 0.9789], ["H", "4c", 0.2541, 0.2664, 0.2582], ["S", "4c", 0.0308, 0.6777, 0.2463], ["S", "4c", 0.1758, 0.971, 0.4301]], "relaxed_in": "r²SCAN+rVV10", "starting_structure": "a measured one from the Crystallography Open Database"}, "ground_state": {"method": "r²SCAN+rVV10", "program": "dft", "energy_above_hull_meV_per_atom": 286, "magnetic_order": "none"}, "notes_on_the_results": {"notes": ["The parameters are for atoms at rest. Velocities are for the γ ray of 77.3 keV. The splitting has the sign of eQVzz, for the ground level's tabulated quadrupole moment Q of +547 mb (Stone, IAEA, INDC(NDS)-0833, 2021).", "At Au the isomer shift comes out as +2.58 mm/s.", "By Löwdin's projections in the DFT code, Au's d orbitals hold 9.18 electrons, and dxy + dx²−y² − (dxz + dyz)/2 − dz² is −0.55, with z along the axis of Vzz. These counts move charge from anions to cations, so they compare only between sites with like neighbours, and to about 0.03 electron. A positive imbalance makes Vzz more positive, but uneven p orbitals, which aren't counted, often outweigh it.", "The isomer shift is against a source in Pt, from the density at the nucleus by a straight line that is fitted to the measured shifts of 12 sites. It misses those by nearly a fifth of their range, so the shift isn't given as a value.", "The remaining notes are on the crystal's structure and ground state.", "Its volume ends 6% smaller than in the measured structure from which it began. The calculation leaves out thermal and zero-point expansion."]}, "run_times": {"this_property": ["r²SCAN+rVV10 single point with electric field gradients (54 atoms, 64 k-points): 2.6 min on 4 vCPUs (Intel Xeon).", "r²SCAN+rVV10 single point (54 atoms, 64 k-points): 43 s on 16 vCPUs (AMD EPYC).", "Together these used 22 vCPU-minutes."]}}